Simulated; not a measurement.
{"formula": "Ca2CeH8", "space_group": "Immm", "property": "effective masses", "method": {"name": "r²SCAN without spin–orbit coupling or phonons, as the bare bands' conductivity masses, averaged over each edge's carriers at 300 K", "program": "The DFT code and BoltzTraP2 26.3.1"}, "notes": ["A carrier's mass is the harmonic mean over directions.", "The distance to the next band is the least at one k-point, among the states within 0.1 eV of the edge.", "Values are capped at 50 mₑ. A heavier mass is only rough, and the interpolation's noise can make it far too light.", "Coordinates of k are in the reciprocal axes of the conventional cell.", "The remaining notes are on the crystal's structure and ground state.", "r²SCAN leaves the 4f electron of trivalent Ce at the Fermi level, which can make an insulator a metal. A partly filled 4f shell has several states in r²SCAN, and a calculation can end in one that is up to 0.1 eV per atom above the lowest.", "The gap in r²SCAN is typically 20 to 30% too narrow, by our tests."], "caution": "Some of these results are doubtful; see the notes after them.", "structure": {"cell": {"a": 3.609, "b": 5.574, "c": 11.13}, "sites": [["Ca", "4i", 0, 0, 0.3217], ["Ce", "2a", 0, 0, 0], ["H", "4h", 0, 0.2313, 0.5], ["H", "4j", 0.5, 0, 0.1375], ["H", "8l", 0, 0.2592, 0.1537]], "relaxed_in": "r²SCAN", "starting_structure": "a calculated one from the Alexandria database"}, "values": {"electron_mass_mₑ": 25, "electron_masses_by_direction_mₑ": {"along a": 11, "along b": 36, "along c": "over 50"}, "electron_density_of_states_mass_mₑ": 31, "effective_density_of_conduction_states_at_300_K_per_cm3": 4.3e+21, "conduction_bottom_at": "zone-boundary point k = (0, 0, 1)", "distance_to_the_next_conduction_band_eV": 0.0, "hole_mass_mₑ": 1.2, "hole_masses_by_direction_mₑ": {"along a": 0.64, "along b": 1.2, "along c": 4.4}, "hole_density_of_states_mass_mₑ": 2.4, "effective_density_of_valence_states_at_300_K_per_cm3": 9.1e+19, "valence_top_at": "near k = (0, 0.37, 1)", "distance_to_the_next_valence_band_eV": 0.12}, "ground_state": {"method": "r²SCAN", "program": "dft", "energy_above_hull_meV_per_atom": 39, "magnetic_order": "none"}, "notes_on_the_results": {"notes": ["The conduction band comes within 0.02 eV of its bottom at a point near k = (0, 0.37, 1) too.", "Electrons, whose edge lies at the zone-boundary point k = (0, 0, 1): 11.2 mₑ along a, 35.5 along b and 220 along c, with a harmonic mean of 24.5. Their band comes within 0.02 eV of that edge at a point near k = (0, 0.37, 1), where the gap counts as direct. Their density-of-states mass, with all bands and valleys, is 31.1 mₑ. At the edge's own wavevector, the next band lies 0.11 eV higher. Among the states within 0.1 eV of the edge, that vertical distance falls to zero.", "The conduction band may be cerium's 4f, which r²SCAN misplaces."], "on_the_method": {"known_error": "We have no test on bands as narrow as its electrons', whose masses depend strongly on the functional, and whose real carriers often hop as small polarons."}}, "run_times": {"this_property": ["r²SCAN single point with band energies, 3 runs (11 atoms, 80 k-points): from 9 s (bands at 1 k-point) to 19 s (bands at 93 k-points) on 4 vCPUs (Intel Xeon), summing to 40 s.", "r²SCAN single point with band energies, 4 runs (11 atoms, 80 k-points): from 5 s (bands at 256 k-points) to 6 s (bands at 294 k-points) on 16 vCPUs (AMD EPYC), summing to 21 s.", "BoltzTraP2, band interpolation and Boltzmann transport (11 atoms, 9 bands, 617 irreducible k-points): 55 s on 4 vCPUs (AMD EPYC).", "Together these used 12 vCPU-minutes."]}}